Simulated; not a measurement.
{"formula": "Sr2ZnWO6", "space_group": "P2_1/c", "property": "phonon spectrum", "method": {"name": "harmonic phonons by finite displacements in r²SCAN", "program": "The DFT code for the forces and phonopy 4.13 for the dynamical matrices, with our own scripts for the force constants, their interpolation and the sums", "known_error": "In our tests of r²SCAN on insulators without moments, the highest optical frequency at Γ, without any longitudinal shift, was typically 1.3% from the measured one (91 crystals) and the entropy at 298 K 1.2% (62), with nine in ten within about 6 and 4%, but one soft polar mode was 30% too low. Those tests had phonopy's usual interpolation, and not this one, which hasn't been tested against measurement. It's least sure for the softest sound waves, which it can make too stiff or too soft, and so for the displacements, above all in layers, chains or molecules."}, "notes": ["The force constants are from frozen waves at 8 distinct wavevectors, on a superlattice that is at least 11 Å across.", "The LO–TO splitting is from Born charges and ε∞ found by perturbation theory with r²SCAN.", "The sums over the modes are given whether or not the crystal survives to each temperature, and leave out anharmonicity and thermal expansion.", "An instability between the calculated wavevectors could be missed, as could a weak one to a uniform strain.", "The Debye temperature is that of a Debye spectrum with the same mean frequency, and can lie far from the usual one, which rests on the sound waves.", "Wavevectors q are in the reciprocal axes of the conventional cell.", "The values leave out spin–orbit coupling.", "The remaining notes are on the crystal's structure and ground state.", "In a wide-gap oxide of Ti, V, Nb, Ta, Mo or W, the gap in r²SCAN is typically 0 to 15% below the measured edge of absorption, by our tests.", "With spin–orbit coupling a gap in r²SCAN is usually too narrow, so it needn't be nearer the real one than the gap without."], "values": {"has_imaginary_modes": false, "highest_frequency_cm-1": 840, "optical_frequencies_at_gamma_cm-1": [69, 78, 82, 84, 96, 100, 108, 115, 117, 122, 126, 136, 137, 138, 140, 149, 159, 171, 171, 176, 178, 186, 187, 197, 199, 225, 234, 243, 247, 259, 268, 280, 292, 292, 304, 311, 366, 380, 388, 408, 435, 436, 445, 451, 472, 570, 571, 574, 593, 600, 604, 607, 614, 618, 740, 817, 840], "frequencies_at_zone_boundary_cm-1": {"q = (0, 0, 1/2)": [53, 53, 63, 63, 94, 94, 107, 107, 111, 111, 115, 115, 123, 123, 143, 143, 149, 149, 151, 151, 162, 162, 183, 183, 186, 186, 195, 195, 225, 225, 249, 249, 262, 262, 289, 289, 322, 322, 341, 341, 418, 418, 434, 434, 437, 437, 459, 459, 572, 572, 586, 586, 597, 597, 614, 614, 744, 744, 831, 831], "q = (1/2, 0, 0)": [59, 67, 73, 85, 86, 92, 94, 97, 101, 110, 110, 117, 128, 133, 144, 145, 157, 159, 159, 172, 172, 174, 182, 184, 198, 202, 204, 208, 215, 217, 232, 235, 261, 281, 283, 303, 325, 335, 336, 343, 406, 407, 423, 430, 440, 445, 474, 477, 520, 523, 530, 532, 626, 631, 633, 638, 768, 770, 826, 826], "q = (1/2, 0, 1/2)": [65, 65, 78, 78, 96, 96, 101, 101, 104, 104, 124, 124, 128, 128, 136, 136, 150, 150, 161, 161, 169, 169, 181, 181, 194, 194, 210, 210, 229, 229, 236, 236, 271, 271, 305, 305, 322, 322, 353, 353, 406, 406, 418, 418, 458, 458, 462, 462, 522, 522, 586, 586, 607, 607, 629, 629, 759, 759, 825, 825], "q = (0, 1/2, 1/2)": [66, 66, 76, 76, 89, 89, 95, 95, 105, 105, 120, 120, 139, 139, 157, 157, 158, 158, 171, 171, 178, 178, 190, 190, 195, 195, 211, 211, 232, 232, 239, 239, 260, 260, 286, 286, 337, 337, 348, 348, 413, 413, 428, 428, 430, 430, 464, 464, 523, 523, 530, 530, 632, 632, 637, 637, 769, 769, 824, 824], "q = (0, 1/2, 0)": [70, 70, 76, 76, 97, 97, 98, 98, 110, 110, 126, 126, 130, 130, 149, 149, 150, 150, 167, 167, 176, 176, 188, 188, 198, 198, 211, 211, 222, 222, 256, 256, 287, 287, 294, 294, 335, 335, 341, 341, 401, 401, 428, 428, 441, 441, 456, 456, 530, 530, 581, 581, 605, 605, 636, 636, 758, 758, 823, 823], "q = (1/2, 1/2, 1/2)": [73, 73, 82, 82, 85, 85, 100, 100, 106, 106, 121, 121, 123, 123, 124, 124, 128, 128, 182, 182, 183, 183, 187, 187, 197, 197, 228, 228, 244, 244, 255, 255, 258, 258, 296, 296, 364, 364, 374, 374, 390, 390, 407, 407, 438, 438, 471, 471, 576, 576, 599, 599, 600, 600, 615, 615, 739, 739, 817, 817], "q = (1/2, 1/2, 0)": [82, 82, 88, 88, 92, 92, 94, 94, 99, 99, 114, 114, 127, 127, 128, 128, 162, 162, 171, 171, 181, 181, 191, 191, 201, 201, 212, 212, 240, 240, 268, 268, 283, 283, 295, 295, 353, 353, 378, 378, 383, 383, 401, 401, 454, 454, 458, 458, 545, 545, 603, 603, 608, 608, 617, 617, 752, 752, 816, 816]}, "dispersion_cm-1": {"(ζ, 0, 0)": {"ζ = 0": [0, 0, 0, 69, 78, 82, 84, 96, 100, 108, 115, 118, 122, 126, 136, 138, 140, 140, 151, 159, 171, 171, 176, 186, 187, 197, 199, 225, 229, 234, 244, 247, 259, 269, 280, 292, 295, 305, 366, 380, 388, 408, 435, 436, 445, 447, 451, 472, 570, 571, 574, 593, 600, 604, 611, 618, 740, 747, 817, 840], "ζ = 1/4*": [44, 47, 81, 82, 87, 93, 101, 102, 107, 108, 114, 121, 125, 132, 134, 140, 142, 145, 150, 154, 169, 170, 180, 184, 190, 194, 208, 219, 227, 229, 239, 239, 263, 281, 293, 302, 310, 312, 337, 355, 404, 408, 424, 436, 443, 453, 466, 467, 540, 542, 556, 574, 617, 618, 621, 624, 753, 757, 821, 835], "ζ = 1/2": [59, 67, 73, 85, 86, 92, 94, 97, 101, 110, 110, 117, 128, 133, 144, 145, 157, 159, 159, 172, 172, 174, 182, 184, 198, 202, 204, 208, 215, 217, 232, 235, 261, 281, 283, 303, 325, 335, 336, 343, 406, 407, 423, 430, 440, 445, 474, 477, 520, 523, 530, 532, 626, 631, 633, 638, 768, 770, 826, 826]}, "(0, ζ, 0)": {"ζ = 0": [0, 0, 0, 69, 78, 83, 84, 96, 101, 108, 115, 117, 123, 129, 137, 138, 140, 146, 149, 159, 171, 176, 178, 185, 186, 196, 199, 225, 228, 235, 243, 247, 259, 268, 280, 291, 304, 311, 366, 379, 388, 408, 424, 436, 440, 445, 451, 472, 570, 571, 574, 593, 604, 607, 614, 618, 740, 742, 817, 840], "ζ = 1/4*": [38, 48, 71, 79, 83, 89, 95, 101, 111, 118, 118, 122, 124, 133, 135, 139, 140, 150, 158, 160, 169, 180, 185, 186, 193, 194, 207, 216, 226, 238, 251, 258, 266, 280, 280, 296, 313, 315, 365, 371, 371, 415, 424, 436, 439, 444, 452, 465, 546, 548, 573, 589, 606, 609, 627, 628, 748, 750, 815, 837], "ζ = 1/2": [70, 70, 76, 76, 97, 97, 98, 98, 110, 110, 126, 126, 130, 130, 149, 149, 150, 150, 167, 167, 176, 176, 188, 188, 198, 198, 211, 211, 222, 222, 256, 256, 287, 287, 294, 294, 335, 335, 341, 341, 401, 401, 428, 428, 441, 441, 456, 456, 530, 530, 581, 581, 605, 605, 636, 636, 758, 758, 823, 823]}, "(0, 0, ζ)": {"ζ = 0": [0, 0, 0, 69, 78, 82, 84, 96, 100, 108, 115, 118, 122, 126, 136, 138, 140, 147, 149, 159, 171, 171, 178, 186, 187, 197, 199, 225, 230, 234, 243, 247, 259, 268, 280, 292, 295, 311, 366, 380, 388, 408, 435, 436, 437, 445, 451, 472, 570, 571, 574, 593, 600, 604, 614, 618, 740, 746, 817, 840], "ζ = 1/4*": [33, 35, 56, 65, 79, 91, 94, 95, 107, 107, 113, 118, 126, 133, 134, 140, 142, 148, 150, 157, 165, 172, 179, 181, 182, 195, 201, 210, 220, 239, 245, 250, 255, 267, 284, 294, 300, 319, 348, 365, 402, 419, 431, 435, 437, 447, 449, 468, 571, 572, 575, 594, 599, 600, 614, 615, 741, 746, 822, 838], "ζ = 1/2": [53, 53, 63, 63, 94, 94, 107, 107, 111, 111, 115, 115, 123, 123, 143, 143, 149, 149, 151, 151, 162, 162, 183, 183, 186, 186, 195, 195, 225, 225, 249, 249, 262, 262, 289, 289, 322, 322, 341, 341, 418, 418, 434, 434, 437, 437, 459, 459, 572, 572, 586, 586, 597, 597, 614, 614, 744, 744, 831, 831]}}, "density_of_states": {"bin_width_cm-1": 50, "percent_of_modes": [1, 12, 16, 15, 9, 8, 5, 4, 7, 4, 3, 4, 7, 0, 1, 3, 3]}, "mean_frequency_cm-1": 310, "mean_frequency_by_element_cm-1": {"Sr": 128, "Zn": 175, "W": 195, "O": 412}, "debye_temperature_of_the_mean_frequency_K": 595, "widest_gap_cm-1": 101, "branch_groups": [{"branches": 48, "range_cm-1": [0, 477], "kinetic_energy_percent": {"O": 51, "Sr": 25, "Zn": 12, "W": 12}}, {"branches": 8, "range_cm-1": [520, 638], "kinetic_energy_percent": {"O": 97}}, {"branches": 2, "range_cm-1": [739, 770], "kinetic_energy_percent": {"O": 95}}, {"branches": 2, "range_cm-1": [814, 840], "kinetic_energy_percent": {"O": 100}}], "zero_point_energy_meV_per_atom": 57.6, "vibrational_free_energy_meV_per_atom": {"50 K": 57, "100 K": 55, "200 K": 43, "298 K": 23, "600 K": -78, "1000 K": -267}, "vibrational_entropy_J_per_K_mol_atoms": {"50 K": 1.9, "100 K": 6.9, "200 K": 16.3, "298 K": 23.7, "600 K": 39.1, "1000 K": 51.3}, "isochoric_heat_capacity_J_per_K_mol_atoms": {"50 K": 4.3, "100 K": 10.2, "200 K": 16.9, "298 K": 20.1, "600 K": 23.4, "1000 K": 24.4}, "isochoric_specific_heat_at_298_K_J_per_g_K": 0.386, "mean_on_site_force_constant_N_per_m": {"Sr": 103, "Zn": 131, "W": 630, "O": 199}, "rms_displacement_along_one_axis_at_298_K_Å": {"Sr": 0.089, "Zn": 0.075, "W": 0.059, "O": 0.094}, "rms_displacement_along_one_axis_at_0_K_Å": {"Sr": 0.042, "Zn": 0.041, "W": 0.027, "O": 0.06}, "rms_displacement_by_axis_at_298_K_Å": {"Sr": {"a": 0.087, "b": 0.093, "c": 0.087}, "Zn": {"a": 0.075, "b": 0.076, "c": 0.076}, "W": {"a": 0.059, "b": 0.059, "c": 0.059}, "O": {"a": 0.091, "b": 0.097, "c": 0.092}}}, "measured": ["The measured highest Raman-active phonon that isn't an LO mode is 855 cm⁻¹, by Raman scattering, on a powder (Andrews et al., Dalton Transactions, 2015).", "A measured frequency includes anharmonicity, which a harmonic one leaves out, and a mode that the measurement doesn't see can lie higher.", "Measured: highest zone-centre phonon 855 cm⁻¹ (powder, Raman)."], "structure": {"cell": {"a": 5.627, "b": 5.607, "c": 9.713, "beta": 125.35}, "sites": [["Sr", "4e", 0.2524, 0.017, 0.7495], ["Zn", "2a", 0, 0, 0], ["W", "2d", 0.5, 0, 0.5], ["O", "4e", 0.2077, 0.0063, 0.2609], ["O", "4e", 0.2666, 0.7173, 0.0273], ["O", "4e", 0.3125, 0.2373, 0.0279]], "relaxed_in": "r²SCAN", "starting_structure": "a measured one from the Crystallography Open Database"}, "ground_state": {"method": "r²SCAN", "program": "dft", "energy_above_hull_meV_per_atom": 0, "magnetic_order": "none"}, "notes_on_the_results": {"notes": ["For the interpolation, each force constant, apart from the dipoles' part, which is summed by Ewald's method, is shared among its pair's periodic images, with weights that fall as the seventh power of their distance, and the shares are then adjusted to meet Born and Huang's conditions of rotational invariance and zero stress. That leaves the modes at the superlattice's own wavevectors as they were calculated.", "The optical frequencies at Γ are without the shift of the longitudinal modes, which takes none above the highest.", "The zone's boundary is listed only where a wave doubles the cell. The softest mode there has 48% of its kinetic energy on Sr, 23% on W and 21% on O, and moves the atoms mostly along b.", "The dispersion's lines are in the reciprocal axes of the conventional cell, and run from Γ up to the wave that doubles the primitive cell. A point with * is interpolated, which is least sure for the lowest branches, and can make a real mode imaginary, or an imaginary one real. At ζ = 0 the longitudinal modes have their shift for that direction."]}, "run_times": {"this_property": ["r²SCAN single point (20 atoms, 64 k-points): 21 s on 4 vCPUs (AMD EPYC).", "r²SCAN single point, 144 runs: from 7 s (20 atoms, 64 k-points) to 39 s (40 atoms, 32 k-points) on 16 vCPUs (AMD EPYC), summing to 49 min.", "r²SCAN DFPT permittivity and Born charges with their ground state (20 atoms, 36 k-points, further k-points of its own for the field's response): 20 s on 16 vCPUs (AMD EPYC).", "phonopy, phonon spectrum and thermal properties from given force constants (20 atoms): 5 s on 4 vCPUs (AMD EPYC).", "phonopy, phonon spectrum and thermal properties from given force constants (20 atoms): 46 s on 1 vCPU (Intel Xeon).", "phonopy, phonon density of states from given force constants (20 atoms): 14 s on 1 vCPU (Intel Xeon).", "phonopy, phonon dispersion from given force constants (20 atoms): 1 s on 1 vCPU (Intel Xeon).", "Together these used 13 vCPU-hours."]}}